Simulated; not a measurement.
{"formula": "Bi2MoO6", "space_group": "Pca2_1", "property": "core-level shift in X-ray photoemission", "of": {"line": "Bi 4f", "reference": "bismuth, in space group 166"}, "method": {"name": "r²SCAN without spin–orbit coupling, with a core electron taken out of one atom in a supercell of 144 atoms, and the valence electrons relaxed (ΔSCF). Our own script subtracts the reference crystal's result", "program": "VASP 6.6.1, with our DFT code and pydefect 0.10.1 for a charged supercell's images", "known_error": "In our tests on 16 lines of oxides with a gap, 11 shifts were 0.4 to 1.5 eV above the measured ones, by 1.1 on average, and the others, which were Ti's and those of the narrow-gap Bi₂O₂Se, were up to 0.8 below them."}, "notes": ["The hole leaves the supercell charged. The screening part includes a correction of +0.27 eV for its periodic images, with the electrons' permittivity of 5.6 to 6.0 that our DFT code gives in r²SCAN.", "Counted from the valence band's top, as the known error's measurements of such crystals are too, a shift tells as much of that top as of the atom's charge. Counted from the Fermi level, as most spectra are, the line would lie higher by up to that top's real distance from the conduction band. The top is r²SCAN's, whose error differs between kinds of state, so a small shift between two crystals with unlike tops may be the functional's.", "The sites of Bi are numbered as the structure lists them, and a value without a site is the mean over its atoms.", "A positive shift is a higher binding energy than the reference's. The initial-state part is from the level's depth in the ground state, and the screening part is positive where the hole is screened less well than in the reference. Satellites, vibrations and surfaces are left out.", "The level's depth is from the crystal's own cell, and the screening part from two runs of the supercell with the same settings, with the hole and without. There the hole's atom is a species of its own, and the others may have softer PAW files.", "The reference was calculated at its measured structure."], "caution": "Some of these results are doubtful; see the notes after them.", "values": {"binding_energy_from_the_valence_band_top_eV": 157.04, "binding_energy_shift_eV": 0.04, "initial_state_part_eV": -1.19, "screening_part_eV": 1.23, "binding_energy_from_the_valence_band_top_by_site_eV": {"Bi1": 157.03, "Bi2": 157.06}, "binding_energy_shift_by_site_eV": {"Bi1": 0.03, "Bi2": 0.06}, "initial_state_part_by_site_eV": {"Bi1": -1.2, "Bi2": -1.18}, "screening_part_by_site_eV": {"Bi1": 1.23, "Bi2": 1.24}, "counted_from": "the valence band's top", "reference_counted_from": "the Fermi level"}, "structure": {"cell": {"a": 5.54, "b": 16.318, "c": 5.551}, "sites": [["Bi", "4a", 0.0256, 0.0772, 0.0126], ["Bi", "4a", 0.0234, 0.5771, 0.5], ["Mo", "4a", 0.0073, 0.7496, 0.9806], ["O", "4a", 0.0723, 0.6431, 0.8836], ["O", "4a", 0.0816, 0.1445, 0.4004], ["O", "4a", 0.1973, 0.272, 0.7145], ["O", "4a", 0.2228, 0.7713, 0.6375], ["O", "4a", 0.2352, -0.0003, 0.7257], ["O", "4a", 0.2356, 0.4997, 0.211]], "relaxed_in": "r²SCAN", "starting_structure": "a measured one from the Crystallography Open Database"}, "ground_state": {"method": "r²SCAN", "program": "our DFT code", "energy_above_hull_meV_per_atom": 0, "magnetic_order": "none"}, "notes_on_the_results": {"notes": ["In the supercell of the reference, bismuth, the hole raises the Fermi level by 0.3 eV, so these energies may all be too low by up to that much.", "The remaining notes are on the crystal's structure and ground state.", "Only estimates put some other structures of this formula higher, so one may still be lower. They rest partly on a stored DFT result in our DFT code's r²SCAN+rVV10, shifted by a fit to the scale of our DFT code's r²SCAN, and partly on a structure that a learned potential relaxed, and DFT didn't.", "Without spin–orbit coupling, a wide gap in r²SCAN of an oxide of Bi is typically within about 10% of the measured edge of absorption."]}, "run_times": {"this_property": ["Our DFT code, r²SCAN DFPT permittivity and Born charges with their ground state (36 atoms, 36 k-points, further k-points of its own for the field's response): 53 s on 16 vCPUs (AMD EPYC).", "pydefect, image-charge correction: 1 s on 4 vCPUs (Intel Xeon).", "Its runs, timed or not, include those on its reference."]}}